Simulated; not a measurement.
{"formula": "CaZn6Ga2", "space_group": "P4/mmm", "property": "plasma frequency and Fermi velocity", "method": {"name": "r²SCAN", "program": "The DFT code and BoltzTraP2 26.3.1", "known_error": "In our tests on 28 metals, its plasma frequencies missed the measured ones by 13% in the median and were mostly too high, most of all in the magnets Fe and FeSn, at 1.7 and 2.6 times the measured."}, "notes": ["BoltzTraP2 interpolated the bands from 846 irreducible k-points. The sums over the Fermi surface are at 300 K, without spin–orbit coupling. The plasma frequency is Drude's, unscreened. All electrons are taken to have one mean free path λ, which isn't calculated. Correlations that make electrons heavier are left out."], "values": {"plasma_frequency_eV": 6.63, "rms_fermi_velocity_1e5_m_per_s": 10.9, "resistivity_times_mean_free_path_1e-16_ohm_m2": 12.7, "lowest_plasma_frequency_eV": 6.41, "highest_plasma_frequency_eV": 7.07, "resistivity_times_mean_free_path_along_best_axis_1e-16_ohm_m2": 11.2, "resistivity_times_mean_free_path_along_worst_axis_1e-16_ohm_m2": 13.6}, "structure": {"cell": {"a": 4.132, "c": 8.797}, "sites": [["Ca", "1a", 0, 0, 0], ["Zn", "1b", 0, 0, 0.5], ["Zn", "1d", 0.5, 0.5, 0.5], ["Zn", "4i", 0, 0.5, 0.3047], ["Ga", "2h", 0.5, 0.5, 0.1413]], "relaxed_in": "r²SCAN", "starting_structure": "a calculated one from the Alexandria database"}, "ground_state": {"method": "r²SCAN", "program": "dft", "energy_above_hull_meV_per_atom": 67, "magnetic_order": "none"}, "notes_on_the_results": {"notes": ["The plasma frequency is 6.41 eV in the ab plane and 7.07 along c, with a root mean square of 6.63. On their own k-mesh, these sums have 0.24 states per eV and atom at the Fermi level.", "The resistivity times λ is 13.6 × 10⁻¹⁶ Ω m² in the ab plane and 11.2 along c, with a harmonic mean of 12.7."]}, "run_times": {"this_property": ["r²SCAN single point with band energies, 2 runs (9 atoms, 294 k-points): 12 s (bands at 60 k-points) and 14 s (bands at 135 k-points) on 4 vCPUs (AMD EPYC).", "r²SCAN single point with band energies, 5 runs (9 atoms, 294 k-points): from 8 s (bands at 324 k-points) to 20 s (bands at 846 k-points) on 16 vCPUs (AMD EPYC), summing to 64 s.", "BoltzTraP2, band interpolation and Boltzmann transport, 4 runs (9 atoms, 6 bands): from 14 s (60 irreducible k-points) to 16 s (324 irreducible k-points) on 4 vCPUs (AMD EPYC), summing to 59 s.", "Together these used 23 vCPU-minutes."]}}